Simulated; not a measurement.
{"formula": "Ti3B4", "space_group": "Immm", "property": "electric field gradients and quadrupole couplings", "method": {"name": "r²SCAN", "program": "dft", "known_error": "In our tests on 74 crystals, 83 quadrupole couplings of various elements lay typically 10% from the measured ones, and within 25% four times in five, though small ones can be far off."}, "notes": ["The gradients are for atoms at rest. Vzz is the tensor's principal value of largest size. A coupling is the size of eQVzz/h, for the isotope's tabulated quadrupole moment Q (Stone, IAEA, INDC(NDS)-0833, 2021). A site's number counts its element's sites in the structure's order."], "caution": "Some of these results are doubtful; see the notes after them.", "structure": {"cell": {"a": 3.032, "b": 3.258, "c": 13.72}, "sites": [["Ti", "2a", 0, 0, 0], ["Ti", "4j", 0.5, 0, 0.1852], ["B", "4i", 0, 0, 0.4356], ["B", "4j", 0.5, 0, 0.3682]], "relaxed_in": "r²SCAN", "starting_structure": "a calculated one from the Materials Project"}, "values": {"sites": {"Ti1": {"Vzz_1e21_V_per_m2": 2.14, "asymmetry": 0.21, "isotope": "49Ti", "quadrupole_coupling_size_MHz": 12.8, "highest_NQR_line_MHz": 2.72}, "Ti2": {"Vzz_1e21_V_per_m2": 1.52, "asymmetry": 0.99, "isotope": "49Ti", "quadrupole_coupling_size_MHz": 9.09, "highest_NQR_line_MHz": 1.74}, "B1": {"Vzz_1e21_V_per_m2": 0.2, "asymmetry": 0.36, "Vzz_axis": "along b", "isotope": "11B", "quadrupole_coupling_size_MHz": 0.196, "highest_NQR_line_MHz": 0.1}, "B2": {"Vzz_1e21_V_per_m2": -0.15, "asymmetry": 0.14, "Vzz_axis": "along a", "isotope": "11B", "quadrupole_coupling_size_MHz": 0.145, "highest_NQR_line_MHz": 0.073}}}, "ground_state": {"method": "r²SCAN", "program": "dft", "energy_above_hull_meV_per_atom": 0, "magnetic_order": "none"}, "notes_on_the_results": {"notes": ["By Löwdin's projections, B1's p orbital along the axis of Vzz holds 0.94 electrons, and the two across it 0.87 each on average; B2's p orbital along the axis of Vzz holds 0.87 electrons, and the two across it 0.95 each on average. These counts move charge from anions to cations, so they compare only between sites with like neighbours, and to about 0.03 electron. So small an imbalance says little about the gradient.", "At Ti1 and Ti2, a coarser mesh of k-points may change the gradient by up to a quarter, or by 0.04 × 10²¹ V/m² where it is small.", "Where the asymmetry is near 1, Vzz's sign and axis say little."]}, "run_times": {"this_property": ["r²SCAN single point with electric field gradients, 2 runs (7 atoms): 4 s (3,087 k-points) and 8 s (5,760 k-points) on 16 vCPUs (AMD EPYC).", "r²SCAN single point (7 atoms, 1,280 k-points): 11 s on 4 vCPUs (AMD EPYC).", "Together these used 3.9 vCPU-minutes."]}}